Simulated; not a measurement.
{"formula": "YCoGa4", "space_group": "Cmcm", "property": "electric field gradients and quadrupole couplings", "method": {"name": "r²SCAN", "program": "dft", "known_error": "In our tests on 74 crystals, 83 quadrupole couplings of various elements lay typically 10% from the measured ones, and within 25% four times in five, though small ones can be far off."}, "notes": ["The gradients are for atoms at rest. Vzz is the tensor's principal value of largest size. A coupling is the size of eQVzz/h, for the isotope's tabulated quadrupole moment Q (Stone, IAEA, INDC(NDS)-0833, 2021). A site's number counts its element's sites in the structure's order.", "The remaining notes are on the crystal's structure and ground state.", "r²SCAN puts the magnetic metals Cr, Fe and Co too low in energy beside many of their compounds, so one that has been made can seem unstable, most of all where that element is among its competing phases."], "caution": "Some of these results are doubtful; see the notes after them.", "structure": {"cell": {"a": 4.059, "b": 15.399, "c": 6.42}, "sites": [["Y", "4c", 0, 0.381, 0.25], ["Co", "4c", 0, 0.7231, 0.25], ["Ga", "4a", 0, 0, 0], ["Ga", "4c", 0, 0.5738, 0.25], ["Ga", "8f", 0, 0.1886, 0.0513]], "relaxed_in": "r²SCAN", "starting_structure": "a calculated one from the Alexandria database"}, "values": {"sites": {"Y": {"Vzz_1e21_V_per_m2": 4.41, "asymmetry": 0.21}, "Co": {"Vzz_1e21_V_per_m2": 2.1, "asymmetry": 0.6, "isotope": "59Co", "quadrupole_coupling_size_MHz": 21.3, "highest_NQR_line_MHz": 4.4}, "Ga1": {"Vzz_1e21_V_per_m2": 5.48, "asymmetry": 0.85, "Vzz_axis": "at 48° to its shortest bond (to Ga)", "isotope": "69Ga", "quadrupole_coupling_size_MHz": 22.6, "highest_NQR_line_MHz": 12.6}, "Ga2": {"Vzz_1e21_V_per_m2": -12.0, "asymmetry": 0.26, "Vzz_axis": "along b (towards a neighbouring Co)", "isotope": "69Ga", "quadrupole_coupling_size_MHz": 49.5, "highest_NQR_line_MHz": 25.0}, "Ga3": {"Vzz_1e21_V_per_m2": 7.73, "asymmetry": 0.48, "Vzz_axis": "along b", "isotope": "69Ga", "quadrupole_coupling_size_MHz": 32.0, "highest_NQR_line_MHz": 16.6}}}, "ground_state": {"method": "r²SCAN", "program": "dft", "energy_above_hull_meV_per_atom": 18, "magnetic_order": "none"}, "notes_on_the_results": {"notes": ["By Löwdin's projections, Ga1's p orbital along the axis of Vzz holds 0.59 electrons, and the two across it 0.73 each on average; Ga2's p orbital along the axis of Vzz holds 0.83 electrons, and the two across it 0.63 each on average; Ga3's p orbital along the axis of Vzz holds 0.67 electrons, and the two across it 0.80 each on average. These counts move charge from anions to cations, so they compare only between sites with like neighbours, and to about 0.03 electron. In our tests an imbalance of under 0.2 electron followed the gradient poorly.", "At Y and Co, a coarser mesh of k-points may change the gradient by up to a quarter, or by 0.04 × 10²¹ V/m² where it is small.", "Where the asymmetry is near 1, Vzz's sign and axis say little."]}, "run_times": {"this_property": ["r²SCAN single point with electric field gradients, 2 runs (12 atoms): 13 s (480 k-points) and 22 s (1,080 k-points) on 16 vCPUs (AMD EPYC).", "r²SCAN single point (12 atoms, 480 k-points): 21 s on 16 vCPUs (Intel Xeon).", "Together these used 15 vCPU-minutes."]}}